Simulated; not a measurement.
{"formula": "Li4La3Ge4", "space_group": "Immm", "property": "plasma frequency and Fermi velocity", "method": {"name": "r²SCAN", "program": "The DFT code and BoltzTraP2 26.3.1", "known_error": "In our tests on 28 metals, its plasma frequencies missed the measured ones by 13% in the median and were mostly too high, most of all in the magnets Fe and FeSn, at 1.7 and 2.6 times the measured."}, "notes": ["BoltzTraP2 interpolated the bands from 1110 irreducible k-points. The sums over the Fermi surface are at 300 K, without spin–orbit coupling. The plasma frequency is Drude's, unscreened. All electrons are taken to have one mean free path λ, which isn't calculated. Correlations that make electrons heavier are left out."], "values": {"plasma_frequency_eV": 2.45, "rms_fermi_velocity_1e5_m_per_s": 4.12, "resistivity_times_mean_free_path_1e-16_ohm_m2": 35.7, "lowest_plasma_frequency_eV": 1.79, "highest_plasma_frequency_eV": 3.07, "resistivity_times_mean_free_path_along_best_axis_1e-16_ohm_m2": 23.2, "resistivity_times_mean_free_path_along_worst_axis_1e-16_ohm_m2": 60.9}, "structure": {"cell": {"a": 4.52, "b": 6.971, "c": 15.028}, "sites": [["Li", "8l", 0, 0.3101, 0.3291], ["La", "2a", 0, 0, 0], ["La", "4j", 0.5, 0, 0.3668], ["Ge", "4h", 0, 0.1802, 0.5], ["Ge", "4i", 0, 0, 0.2129]], "relaxed_in": "r²SCAN", "starting_structure": "a measured one from the Crystallography Open Database"}, "ground_state": {"method": "r²SCAN", "program": "dft", "energy_above_hull_meV_per_atom": 0, "magnetic_order": "none"}, "notes_on_the_results": {"notes": ["The plasma frequency is 3.07 eV along a, 2.31 along c and 1.79 along b, with a root mean square of 2.45. On their own k-mesh, these sums have 0.29 states per eV and atom at the Fermi level.", "The resistivity times λ is 23.2 × 10⁻¹⁶ Ω m² along a, 41.0 along c and 60.9 along b, with a harmonic mean of 35.7."]}, "run_times": {"this_property": ["r²SCAN single point with band energies, 7 runs (11 atoms, 192 k-points): from 7 s (bands at 65 k-points) to 39 s (bands at 1,110 k-points) on 16 vCPUs (AMD EPYC), summing to 2.0 min.", "BoltzTraP2, band interpolation and Boltzmann transport, 4 runs (11 atoms): from 4 s (4 bands, 65 irreducible k-points) to 9 s (5 bands, 1,110 irreducible k-points) on 4 vCPUs (AMD EPYC), summing to 23 s.", "Together these used 33 vCPU-minutes."]}}